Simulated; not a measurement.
{"material": "amorphous Ga₄₀Sn₃₃In₂₇ oxide", "nominal_atomic_percent": {"Ga": 15.01, "In": 10.13, "O": 62.48, "Sn": 12.38}, "how_its_cells_were_made": "The learned potential PET-MAD-S 1.6 cooled 6 melts of about 98 atoms (starting temperature 3500 to 4100 K) at 76 to 90 K/ps, with its pressure corrected to DFT's, to 45% of their starting temperature, and then to 300 K in a few ps. VASP, in r²SCAN+rVV10 without spin, then relaxed each glass's atoms and volume at 0 K. Springs kept the hot anions from pairing. So fast a quench leaves more disorder than a real glass has, and the composition may really crystallise or unmix.", "cell": "Number 2 of 6. One cell's values scatter about the glass's.", "atoms_in_the_cell": {"Ga": 16, "In": 10, "O": 63, "Sn": 12}, "structure": {"method": "A learned potential's quench, last relaxed in r²SCAN+rVV10 by our DFT code.", "cubic_cell_side_angstrom": 10.754, "positions_angstrom": {"Ga": [[8.27, 4.88, 3.85], [4.19, 9.75, 4.01], [1.55, 8.25, 8.83], [7.21, 0.35, 8.51], [10.56, 2.65, 1.46], [6.38, 7.07, 5.05], [0.79, 9.93, 3.22], [7.48, 8.45, 10.19], [4.4, 1.58, 5.93], [4.18, 7.44, 6.93], [3.79, 10.46, 8.45], [10.32, 0.42, 9.83], [4.47, 4.32, 0.55], [8.59, 0.39, 2.0], [3.12, 9.22, 1.2], [9.92, 1.8, 4.3]], "In": [[1.0, 5.32, 10.28], [2.59, 4.95, 7.5], [4.16, 7.16, 10.08], [6.74, 2.89, 2.42], [5.78, 7.46, 2.14], [4.23, 4.56, 4.07], [2.49, 2.15, 10.11], [6.68, 5.88, 8.5], [2.41, 7.18, 4.38], [2.77, 1.82, 2.89]], "O": [[3.31, 3.01, 8.19], [1.36, 3.82, 6.18], [7.54, 4.82, 2.11], [5.27, 0.31, 4.91], [1.42, 6.43, 8.54], [4.64, 6.09, 1.04], [0.6, 9.04, 7.27], [9.72, 2.06, 10.53], [5.93, 8.67, 4.23], [4.16, 6.09, 8.29], [4.08, 0.19, 2.2], [5.49, 6.14, 3.76], [4.97, 8.92, 0.81], [0.36, 1.01, 5.85], [10.26, 8.42, 2.63], [8.66, 7.95, 8.82], [3.6, 2.66, 4.66], [0.45, 9.45, 9.72], [8.32, 5.09, 9.98], [0.68, 2.78, 3.44], [2.28, 5.25, 3.45], [8.95, 2.28, 2.46], [3.39, 8.75, 5.64], [1.52, 1.89, 1.18], [8.18, 1.32, 5.1], [6.81, 10.18, 10.08], [6.09, 7.5, 9.52], [3.43, 10.67, 10.26], [2.33, 7.88, 10.75], [6.01, 7.19, 6.78], [2.72, 4.24, 10.66], [9.12, 0.09, 8.47], [7.27, 2.19, 8.97], [1.43, 9.85, 1.54], [4.63, 2.16, 10.61], [4.66, 3.45, 2.24], [3.38, 8.66, 8.28], [1.08, 1.17, 8.84], [9.0, 8.94, 5.43], [0.91, 8.76, 4.64], [9.43, 3.71, 4.9], [5.3, 0.69, 8.25], [3.47, 8.34, 2.92], [6.87, 1.19, 1.34], [10.2, 0.33, 3.23], [5.69, 2.73, 6.68], [10.41, 6.85, 0.19], [9.42, 10.25, 0.57], [7.73, 7.49, 1.07], [9.31, 2.49, 7.35], [0.47, 6.35, 5.28], [0.26, 3.87, 8.81], [7.77, 4.51, 7.45], [7.64, 10.02, 3.03], [5.62, 4.42, 9.76], [3.07, 0.53, 6.9], [8.1, 6.5, 4.76], [7.3, 10.02, 6.95], [2.38, 0.04, 4.11], [6.81, 3.75, 4.41], [10.48, 4.39, 0.91], [3.48, 5.99, 5.8], [9.86, 5.72, 3.09]], "Sn": [[9.25, 9.18, 7.41], [5.3, 0.26, 0.53], [1.69, 10.14, 5.96], [7.22, 10.24, 4.92], [5.3, 2.75, 8.73], [0.56, 2.4, 7.33], [7.7, 3.02, 6.13], [0.6, 4.55, 4.38], [8.96, 3.42, 9.13], [9.87, 7.49, 4.32], [10.73, 8.7, 0.73], [8.95, 5.76, 1.03]]}}, "density": {"method": "The volume that VASP's r²SCAN+rVV10 gave after the learned potential's quench.", "known_error": "It was 4% from the measured density (root mean square) in 45 oxide glasses and dense films.", "g_per_cm3": 6.27}, "thermal_conductivity": {"method": "Calculated by the harmonic theory of Allen and Feldman, in r²SCAN+rVV10 without spin, by our plane-wave PAW DFT code. That relaxed the cell's atoms again at its volume, to 0.003 eV/Å, and found its force constants by perturbation theory, at 500 eV and Γ. They were interpolated to 4×4×4 wavevectors, with the long-ranged forces of the Born charges. A mode's diffusivity sums its couplings to the others by the heat flux, and we gave that sum's delta function a Gaussian's standard deviation of 1 meV, which is four spacings of the lower half of the modes. The modes have Bose–Einstein statistics, and the structure is frozen at every temperature. Anharmonicity, the long free paths of sound waves, any electrons' heat and a film's interfaces are left out.", "known_error": "It usually reads low, and it failed its check on films. For about 55 bulk oxide glasses at room temperature, it gave a median 0.8 of the measured value, and 0.65 to 1.1 for eight in ten. About a quarter of those were measured as diffusivities, which we multiplied by our own heat capacities. For 19 oxide and nitride films the median was 0.8 too, but that range was 0.5 to 1.6, and it predicted the changes between one laboratory's films no better than assuming none. In–Zn and In–Ga–Zn oxides read 0.45 to 0.75, and no oxide of Hf or Zr could be checked. Other temperatures are nearly unchecked, and the cold values can be much lower still, as Si₃N₄'s was at 100 K.", "at_300_k_w_per_m_k": 0.828, "along_x_y_and_z_at_300_k_w_per_m_k": [0.789, 0.878, 0.818], "by_temperature_w_per_m_k": {"100 K": 0.44, "150 K": 0.594, "200 K": 0.701, "250 K": 0.776, "300 K": 0.828, "400 K": 0.893, "500 K": 0.928, "600 K": 0.949}}, "dielectric_response": {"method": "Perturbation theory in r²SCAN+rVV10 by our DFT code, on a shifted 2×2×2 mesh, with the ions' part from the harmonic modes at Γ. One soft mode can dominate that part in a cell.", "known_error": "These weren't themselves checked against measurements. In 356 oxide cells both constants were a median 2% above those of a method in VASP, whose static constant erred by about 25% against measured oxides. That one was 1.6 to 1.8 times too high for five of nine films with much La or Zr, and only 0.4 to 0.6 of the four highest measured constants, those of Nb₂O₅, SrTa₂O₆, LaLuO₃ and a bismuth borate.", "electronic_dielectric_constant": 4.15, "static_dielectric_constant": 15.5, "mean_born_charges_e": {"Ga": 3.06, "In": 3.32, "O": -2.08, "Sn": 4.08}}, "run_times": ["r²SCAN+rVV10 relaxation, perturbation theory with a field and Allen–Feldman sums in our DFT code (101 atoms): 745 s on 16 vCPUs (AMD EPYC)."]}